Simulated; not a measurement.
{"formula": "Cs2Te5", "space_group": "Cmcm", "property": "refractive index and optical absorption", "method": {"name": "r²SCAN+rVV10 by independent particles, moved to HSE06's gap, without excitons, local fields, phonons or spin–orbit coupling", "program": "dft", "known_error": "In our tests on 54 crystals with direct gaps over 1.2 eV, it missed the refractive index measured below the gap by 3% on average, while Abbe numbers were about a quarter too high, and absorption near the edge was often only half the measured."}, "notes": ["If p, d or f levels of Te form a band edge, spin–orbit coupling mixes them, which can brighten a weak or forbidden transition, though not one that parity forbids, and can shrink the spread between polarisations.", "The remaining notes are on the crystal's structure and ground state.", "Without spin–orbit coupling, a narrow gap in r²SCAN+rVV10 of a compound of Sb, Te, Hg or Tl can be too wide as well as too narrow."], "caution": "Some of these results are doubtful; see the notes after them.", "structure": {"cell": {"a": 9.37, "b": 12.266, "c": 10.166}, "sites": [["Cs", "4c", 0, 0.0689, 0.25], ["Cs", "4c", 0, 0.711, 0.25], ["Te", "4c", 0, 0.3881, 0.25], ["Te", "16h", 0.2317, 0.3915, 0.0386]], "relaxed_in": "r²SCAN+rVV10", "starting_structure": "a calculated one from the Materials Project"}, "values": {"refractive_index_at_long_wavelengths": 3.2, "electronic_permittivity": 10.2, "refractive_index_at_589_nm": 3.79, "refractive_index_at_589_nm_by_polarisation": {"along a": 4.44, "along b": 2.38, "along c": 4.54}, "birefringence_at_long_wavelengths": 0.36, "birefringence_at_589_nm": 2.155, "abbe_number": null, "onset_of_direct_absorption_at_1_per_μm_eV": 1.35, "onset_above_band_gap_eV": 0.44, "onset_of_direct_absorption_at_10_per_μm_eV": 1.55, "direct_absorption_at_589_nm_per_μm": 25, "efficiency_of_an_ideal_solar_cell_0.5_μm_thick_by_direct_absorption_percent": 21.4}, "ground_state": {"method": "r²SCAN+rVV10", "program": "dft", "energy_above_hull_meV_per_atom": 0, "magnetic_order": "none"}, "notes_on_the_results": {"notes": ["Every transition is moved up by 0.37 eV, which makes the least direct gap 0.91 eV, as in HSE06. That is also its band gap.", "The transition across r²SCAN+rVV10's least direct gap, at Γ, is forbidden or nearly so: its Kane energy 2|p|²/m is under 0.01 eV. The first transition at that point whose mean Kane energy is 1 eV or more lies 0.86 eV higher.", "Direct absorption that is under 1 per μm, but can still matter in a thick piece, begins at the least direct gap of 0.91 eV.", "Some polarisation reaches 1 per μm at 1.22 eV, and at 1.44 eV all of them do, a spread of 0.22 eV. By axis, it is first reached at 1.44 eV along a, 1.35 eV along b and 1.22 eV along c.", "Up to 8 eV, the mean ε₂, smoothed, has peaks of 16 at 2.4 eV, 8.5 at 3.7 eV and 5.4 at 6.0 eV.", "Light of 589 nm lies above the direct gap, so the index there is the real part of a complex one, which we haven't tested and which can change fast with the wavelength. The mean index doesn't rise from 656 nm to 486, where it is 3.81 and 3.00, so it has no Abbe number.", "The mean indices, the absorption, its onsets and the efficiency are from n and k averaged over the three principal polarisations, whose permittivities are the eigenvalues of the complex tensor. The electronic permittivity is the mean of those eigenvalues in the static limit, and so needn't be the mean index squared. At 589 nm the three polarisations have indices of 2.38, 4.44 and 4.54, and coefficients 4πk/λ of 40, 24 and 11 per μm. Where the polarisations differ much, a real film or powder can be far from their mean, depending on its grains' size and orientation.", "Sunlight (AM1.5G) offers 52.1 mA/cm² above the band gap of 0.91 eV, of which a film 500 nm thick on a mirror, with no reflection at its front, absorbs 37.7. With only the radiative loss of a perfect absorber with that gap, a film's efficiency would be 21.4%.", "Spin–orbit coupling, which is left out, narrows the least direct gap by 0.09 eV, and may move the onsets by as much.", "The onsets share the error of HSE06's gap. In our tests on 27 semiconductors to which it gave under 1 eV, HSE06 missed the measured gap by 0.2 eV on average."]}, "run_times": {"this_property": ["HSE06 single point with band energies (14 atoms, 32 k-points, bands at 1 k-point): 55 s on 32 vCPUs (AMD EPYC).", "r²SCAN+rVV10 single point with independent-particle optics, 2 runs (14 atoms, 60 k-points): 59 s (1 k-point for the optics, 26 empty bands) and 23 min (97 empty bands) on 4 vCPUs (AMD EPYC).", "Together these used 2.1 vCPU-hours."]}}